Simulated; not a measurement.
{"layers_of": "CH2CHCH2", "formula": "C3H5", "series": "Only the coverage changes.", "face": "Mo(111)", "about": "Part of a network of reactions for the thermal atomic layer deposition of Mo on itself. The slab was cut from the crystal at rev-vdW-DF2's lattice (a = 3.149 Å), and is 9.7 Å thick, with its lowest 50% of atoms held. In rev-vdW-DF2 its surface energy is 8% above that of the lowest face that was tried, (110). In rev-vdW-DF2's tests of this slab with Cl, CO and an adatom, a finer k-mesh than the energies' moved an energy of adsorption by up to 0.03 eV (1.5%), a wider cell (where the site was the same) by 0.010 eV (0.6%), and more held layers by 0.06 eV (3.7%), where the percentages are of those energies' mean size.", "method": "Plane-wave PAW DFT in our DFT code. rev-vdW-DF2 made the structures and vibrations, from starts that learned potentials proposed, and r²SCAN+rVV10, optB88-vdW and RPBE are single points on those structures. optB88-vdW is close kin to rev-vdW-DF2, so their agreement shows little. RPBE has no dispersion, so it binds large fragments too weakly, to the slab and to each other. A star marks what is adsorbed. Energies are electronic, with no zero-point energy unless they say so. PET-MAD ran with D3 dispersion. The slab is Mo84, with its lowest 42 atoms held, in a cell of 1.20 nm² by 27.5 Å, with a dipole correction. Its k-mesh is 2×2 shifted for structures and 3×3 shifted for energies, which are extrapolated from a Gaussian smearing of 0.2 eV. Each energy had a search for lower electronic states. rev-vdW-DF2's also tested for a magnet, and the other methods have spin only where it found one. Each layer is the lowest that was found with every copy whole and touching the slab, and with no atom of the slab over about 1.8 Å from its site. It has to repeat with the cell, so an order that doesn't fit is missed. Copies may not come within bonding distance, of about 1.25 single bonds, except by metal, Si or B atoms, or as bare P. Nothing here tests a layer against breaking up, or against a compound of the film.", "known_errors": ["Against 9 binding energies of H, O and small molecules on Ru, Rh and Ir, derived from measurements, the mean absolute error was 0.33 eV (29% of the mean size) in rev-vdW-DF2, 0.49 (43%) in r²SCAN+rVV10, 0.33 (29%) in optB88-vdW and 0.29 (25%) in RPBE. In rev-vdW-DF2, all of them were too strong. RPBE's error is mostly that of NH₃ and two alkanes, which it binds too weakly or not at all. In rev-vdW-DF2, 7 differences between them of over 0.2 eV (0.61 on average) were 25% off, and 100% had the right sign. So rev-vdW-DF2 missed our pass mark (0.2 eV and 25%, with differences under 50% off and 85% right in sign). Trends between faces are barely tested. No measured case had a halogen, a precursor or a large ligand, or was on Mo or a compound.", "Against the 7 densest layers seen in vacuum on Ru and Rh, the mean absolute error was 0.10 of a layer (17% of the mean size) in rev-vdW-DF2, 0.14 (23%) in r²SCAN+rVV10, 0.10 (17%) in optB88-vdW and 0.08 (14%) in RPBE. Ours end where one more molecule binds by under 30 kT, partly at assumed temperatures, and Cl's and Br's were 56% and 31% too dense in rev-vdW-DF2, though slow sticking may limit the measured ones. Against 2 measured falls of binding with coverage on Ru, the mean absolute error was 0.18 eV (41% of the mean size) in rev-vdW-DF2, 0.15 (34%) in r²SCAN+rVV10, 0.18 (40%) in optB88-vdW and 0.07 (16%) in RPBE. So rev-vdW-DF2 met our pass mark (20% in the layers, and 0.2 eV and 50% in the falls). No measured case was of a large ligand, or on Mo or a compound.", "For 42 random fragments and faces, a search twice as long from another seed differed by 0.010 eV a copy on average over 216 counts (4% of their mean change with coverage), and 0.24 at worst, where no atom of the slab had moved by over 0.8 Å. Where one had, it was 0.037 eV a copy on average over 69 counts (11% of their mean change with coverage), and 0.23 at worst.", "In 54 random cases with no spin in the narrower cells, VASP's r²SCAN+rVV10 gave the changes in a copy's mean energy with coverage within 0.011 eV of this program's on average (2.4% of their mean size), and 0.05 eV at worst."], "search": "At each count the learned potential PET-MAD began 48 to 128 relaxations, of ordered and random arrangements and of changes to the lowest. Another learned potential also ranked the lowest, with short anneals. DFT relaxed up to 4 of each count, and a lower one may exist.", "reaction": "3 CH4(g) → CH2CHCH2* + 3.5 H2(g)", "how_to_read": "A further copy's energy is the mean for those added since the row before. Structures have z from the clean slab's highest atom, and leave out H. Distances between copies leave out H.", "clean_face_in_rev-vdW-DF2": {"sides_Å": [[11.78, 0.0], [-5.89, 10.2]], "repeats_of_its_smallest_cell": 7, "work_function_eV": 4.27, "highest_atoms_Å": "Mo 2.52 6.31 -1.44; Mo 5.88 3.40 -1.44; Mo 9.25 0.48 -1.44; Mo -1.69 4.86 -1.44; Mo 1.68 1.94 -1.44; Mo -0.85 9.23 -1.44; Mo 6.72 7.77 -1.44; Mo -0.01 6.80 -0.72; Mo 3.36 3.88 -0.72; Mo 6.73 0.97 -0.72; Mo 7.57 5.34 -0.72; Mo -0.85 2.43 -0.72; Mo -3.37 9.71 -0.72; Mo 4.20 8.26 -0.72; Mo 1.67 8.74 0.00; Mo 5.04 5.83 0.00; Mo 8.41 2.91 0.00; Mo -2.53 7.28 0.00; Mo 0.83 4.37 0.00; Mo 4.20 1.45 0.00; Mo -0.01 0.00 0.00"}, "layers": [{"copies": 1, "per_nm²": 0.8, "each_further_copy_eV": {"rev-vdW-DF2": 1.6, "r²SCAN+rVV10": 1.73, "optB88-vdW": 1.6, "RPBE": 2.69, "range": "1.09 eV, 57% of their mean size (0.13 eV without RPBE)", "signs": "agree"}, "in_rev-vdW-DF2": {"copies_by_their_bonds": {"C to 1 Mo; C to 2 Mo (×2)": 1}, "bonds_to_the_slab_Å": {"C–Mo": "2.19 to 2.54"}, "mean_bader_charge_e": -0.73, "work_function_eV": 4.04, "largest_move_of_a_slab_atom_Å": 0.15, "structure_Å": "C -0.80 6.94 1.60; C 0.63 7.19 1.80; C 1.19 8.43 2.24"}}, {"copies": 2, "per_nm²": 1.7, "each_further_copy_eV": {"rev-vdW-DF2": 1.62, "r²SCAN+rVV10": 1.76, "optB88-vdW": 1.67, "RPBE": 2.88, "range": "1.26 eV, 64% of their mean size (0.14 eV without RPBE)", "signs": "agree"}, "mean_of_all_copies_eV": {"rev-vdW-DF2": 1.61, "r²SCAN+rVV10": 1.75, "optB88-vdW": 1.64, "RPBE": 2.79}, "in_rev-vdW-DF2": {"copies_by_their_bonds": {"C to 2 Mo (×3)": 1, "C to 1 Mo; C to 2 Mo (×2)": 1}, "bonds_to_the_slab_Å": {"C–Mo": "2.18 to 2.56"}, "to_the_nearest_other_copy_Å": "4.20", "mean_bader_charge_e": -0.88, "work_function_eV": 3.9, "largest_move_of_a_slab_atom_Å": 0.24, "structure_Å": "C -2.02 2.11 1.63; C -0.60 1.72 1.57; C 0.30 2.89 1.70; C -0.83 6.94 1.59; C 0.61 7.15 1.78; C 1.22 8.38 2.22"}}, {"copies": 3, "per_nm²": 2.5, "each_further_copy_eV": {"rev-vdW-DF2": 1.63, "r²SCAN+rVV10": 1.75, "optB88-vdW": 1.62, "RPBE": 2.83, "range": "1.21 eV, 62% of their mean size (0.13 eV without RPBE)", "signs": "agree"}, "mean_of_all_copies_eV": {"rev-vdW-DF2": 1.62, "r²SCAN+rVV10": 1.75, "optB88-vdW": 1.63, "RPBE": 2.8}, "in_rev-vdW-DF2": {"copies_by_their_bonds": {"C to 1 Mo; C to 2 Mo (×2)": 2, "C to 2 Mo (×3)": 1}, "bonds_to_the_slab_Å": {"C–Mo": "2.17 to 2.54"}, "to_the_nearest_other_copy_Å": "3.82 to 4.03", "mean_bader_charge_e": -0.88, "work_function_eV": 3.75, "largest_move_of_a_slab_atom_Å": 0.27, "structure_Å": "C 4.81 8.87 1.60; C 4.28 7.51 1.77; C 5.05 6.37 2.21; C 5.89 1.15 1.59; C 7.35 1.27 1.73; C 8.03 2.45 2.22; C 0.82 5.88 1.67; C 0.43 7.32 1.63; C -1.06 7.47 1.67"}}, {"copies": 4, "per_nm²": 3.3, "each_further_copy_eV": {"rev-vdW-DF2": 1.63, "r²SCAN+rVV10": 1.7, "optB88-vdW": 1.74, "RPBE": 3.07, "range": "1.44 eV, 71% of their mean size (0.11 eV without RPBE)", "signs": "agree"}, "mean_of_all_copies_eV": {"rev-vdW-DF2": 1.62, "r²SCAN+rVV10": 1.74, "optB88-vdW": 1.66, "RPBE": 2.87}, "in_rev-vdW-DF2": {"copies_by_their_bonds": {"C to 2 Mo (×3)": 1, "C to 1 Mo; C to 2 Mo (×2); H to 1 Mo": 1, "C to 1 Mo; C to 2 Mo (×2)": 1, "C to 1 Mo; C to 3 Mo (×2); H to 1 Mo (×2)": 1}, "bonds_to_the_slab_Å": {"C–Mo": "2.11 to 2.67", "H–Mo": "2.00 to 2.15"}, "to_the_nearest_other_copy_Å": "3.52 to 3.81", "mean_bader_charge_e": -0.93, "work_function_eV": 3.53, "largest_move_of_a_slab_atom_Å": 0.29, "structure_Å": "C -3.13 10.93 1.69; C -4.14 9.84 1.59; C -3.52 8.50 1.69; C 4.38 3.85 1.56; C 5.32 4.89 2.04; C 6.73 4.88 1.60; C 0.48 7.49 1.58; C -0.03 6.13 1.77; C 0.78 4.99 2.19; C 7.73 0.84 1.52; C 8.76 1.80 2.00; C 10.16 1.67 1.53"}}, {"copies": 5, "per_nm²": 4.2, "each_further_copy_eV": {"rev-vdW-DF2": 2.06, "r²SCAN+rVV10": 2.25, "optB88-vdW": 2.04, "RPBE": 3.6, "range": "1.56 eV, 63% of their mean size (0.21 eV without RPBE)", "signs": "agree"}, "mean_of_all_copies_eV": {"rev-vdW-DF2": 1.71, "r²SCAN+rVV10": 1.84, "optB88-vdW": 1.73, "RPBE": 3.02}, "in_rev-vdW-DF2": {"copies_by_their_bonds": {"C to 1 Mo; C to 2 Mo (×2)": 2, "C to 1 Mo; C to 2 Mo (×2); H to 1 Mo": 2, "C to 1 Mo; C to 3 Mo (×2); H to 1 Mo (×2)": 1}, "bonds_to_the_slab_Å": {"C–Mo": "2.11 to 2.62", "H–Mo": "1.96 to 2.10"}, "to_the_nearest_other_copy_Å": "3.04 to 3.27", "mean_bader_charge_e": -0.87, "work_function_eV": 3.6, "largest_move_of_a_slab_atom_Å": 0.25, "structure_Å": "C 4.74 8.79 1.65; C 3.93 7.56 1.61; C 4.37 6.27 2.17; C 7.05 0.44 1.63; C 6.14 1.62 1.61; C 4.87 1.69 2.28; C 0.31 5.96 1.55; C 0.08 7.42 1.51; C -1.24 7.95 1.94; C 7.88 6.10 1.55; C 7.68 4.71 1.87; C 8.73 3.77 2.14; C 2.06 0.50 1.48; C 0.74 0.95 1.99; C 0.17 2.22 1.50"}}, {"copies": 6, "per_nm²": 5.0, "each_further_copy_eV": {"rev-vdW-DF2": 3.18, "r²SCAN+rVV10": 3.31, "optB88-vdW": 3.21, "RPBE": 4.98, "range": "1.80 eV, 49% of their mean size (0.13 eV without RPBE)", "signs": "agree"}, "mean_of_all_copies_eV": {"rev-vdW-DF2": 1.95, "r²SCAN+rVV10": 2.08, "optB88-vdW": 1.98, "RPBE": 3.34}, "in_rev-vdW-DF2": {"copies_by_their_bonds": {"C to 1 Mo; C to 2 Mo (×2); H to 1 Mo": 2, "C to 1 Mo (×2); C to 2 Mo; H to 1 Mo": 1, "C to 1 Mo; C to 2 Mo (×2)": 1, "C to 1 Mo; C to 2 Mo; C to 3 Mo": 1, "C to 1 Mo; C to 2 Mo; C to 3 Mo; H to 1 Mo (×2)": 1}, "bonds_to_the_slab_Å": {"C–Mo": "2.18 to 2.66", "H–Mo": "2.07 to 2.17"}, "to_the_nearest_other_copy_Å": "2.90 to 3.23", "mean_bader_charge_e": -0.79, "work_function_eV": 3.49, "largest_move_of_a_slab_atom_Å": 0.26, "structure_Å": "C 10.82 -1.36 1.64; C 11.18 -0.12 2.26; C 10.76 1.19 1.89; C 7.38 5.87 1.46; C 7.52 4.45 1.78; C 8.72 3.81 2.18; C -3.47 10.36 1.41; C -3.47 8.95 1.80; C -2.31 8.27 2.24; C 2.95 3.42 1.39; C 4.01 4.35 1.78; C 3.96 5.73 2.10; C 0.56 7.22 1.60; C -0.21 5.96 1.55; C 0.26 4.79 2.28; C 7.73 -0.45 2.23; C 7.28 0.76 1.57; C 5.86 1.18 1.59"}}, {"copies": 7, "per_nm²": 5.8, "each_further_copy_eV": {"rev-vdW-DF2": 3.67, "r²SCAN+rVV10": 3.98, "optB88-vdW": 3.55, "RPBE": 4.82, "range": "1.27 eV, 32% of their mean size (0.43 eV without RPBE)", "signs": "agree"}, "mean_of_all_copies_eV": {"rev-vdW-DF2": 2.2, "r²SCAN+rVV10": 2.35, "optB88-vdW": 2.2, "RPBE": 3.55}, "in_rev-vdW-DF2": {"copies_by_their_bonds": {"C to 1 Mo; C to 2 Mo (×2); H to 1 Mo": 3, "C to 2 Mo; H to 1 Mo": 2, "C to 1 Mo; C to 2 Mo (×2)": 1, "C to 1 Mo; C to 2 Mo; C to 3 Mo; H to 1 Mo": 1}, "bonds_to_the_slab_Å": {"C–Mo": "2.16 to 2.64", "H–Mo": "2.01 to 2.17"}, "to_the_nearest_other_copy_Å": "2.92 to 3.17", "mean_bader_charge_e": -0.7, "work_function_eV": 3.69, "largest_move_of_a_slab_atom_Å": 0.27, "structure_Å": "C 0.79 9.77 3.98; C 1.23 10.34 2.84; C 0.58 10.31 1.51; C 8.16 5.66 1.68; C 7.33 4.44 1.59; C 7.80 3.21 2.21; C 10.82 1.03 3.94; C 11.20 1.69 2.83; C 10.58 1.64 1.49; C 4.22 8.95 1.48; C 4.16 7.55 1.85; C 5.26 6.77 2.29; C -3.68 10.30 1.41; C -3.58 8.88 1.76; C -2.44 8.25 2.31; C 0.66 7.23 1.59; C -0.30 6.12 1.47; C -0.08 4.79 2.07; C 3.19 4.53 1.43; C 3.17 3.14 1.84; C 4.32 2.42 2.26"}}, {"copies": 8, "per_nm²": 6.7, "each_further_copy_eV": {"rev-vdW-DF2": 5.5, "r²SCAN+rVV10": 6.05, "optB88-vdW": 5.3, "RPBE": 6.23, "range": "0.93 eV, 16% of their mean size (0.75 eV without RPBE)", "signs": "agree"}, "mean_of_all_copies_eV": {"rev-vdW-DF2": 2.61, "r²SCAN+rVV10": 2.82, "optB88-vdW": 2.59, "RPBE": 3.89}, "in_rev-vdW-DF2": {"copies_by_their_bonds": {"C to 1 Mo": 3, "C to 1 Mo (×2); C to 3 Mo; H to 2 Mo": 1, "C to 1 Mo; C to 2 Mo (×2)": 1, "C to 1 Mo (×2); C to 2 Mo; H to 1 Mo": 1, "C to 1 Mo; C to 2 Mo; H to 1 Mo": 1, "C to 1 Mo; C to 3 Mo (×2); H to 1 Mo (×2)": 1}, "bonds_to_the_slab_Å": {"C–Mo": "2.10 to 2.67", "H–Mo": "1.87 to 2.13"}, "to_the_nearest_other_copy_Å": "2.69 to 3.40", "mean_bader_charge_e": -0.59, "work_function_eV": 4.1, "largest_move_of_a_slab_atom_Å": 0.43, "structure_Å": "C 2.60 2.92 1.17; C 3.41 2.50 2.27; C 4.78 2.82 2.20; C 1.77 8.33 2.43; C 2.46 9.14 3.44; C 1.86 9.78 4.46; C -0.78 3.43 1.54; C 0.03 4.50 2.10; C -0.16 5.86 1.65; C 0.16 0.24 2.33; C 0.41 -0.53 3.55; C 1.41 -0.35 4.43; C 9.57 2.84 4.38; C 8.55 2.91 3.51; C 8.32 2.09 2.31; C 7.05 4.95 1.38; C 8.21 5.67 1.89; C 8.30 7.00 2.26; C 4.69 7.38 1.61; C 4.14 6.35 2.51; C 4.68 5.95 3.68; C -2.45 9.55 1.45; C -1.32 10.29 2.03; C -0.05 10.20 1.31"}}], "denser_layers": "The search stopped once further copies bound over 3.5 eV more weakly than a lone one on PET-MAD. Beyond 7 in the cell further copies bind over 3.5 eV more weakly than a lone one in rev-vdW-DF2, so those rows are forced packings. A real layer may saturate well before that.", "whether_the_methods_agree_on_further_copies": {"margin_eV": 0.05, "on_each_member's_sign": {"agree": 8, "disagree": 0}, "on_each_pair's_order": {"agree": 21, "disagree": 2, "too_close_to_tell": 5}}, "run_times": ["a search for a fragment's layers with the learned potential PET-MAD (156 atoms): 3,257 s on 16 vCPUs (AMD EPYC).", "anneals by molecular dynamics, and relaxations with a learned potential, and not DFT, 8 runs (92 to 148 atoms): 114 to 153 s each on one shared H100.", "relaxations with a learned potential, and not DFT, 8 runs (92 to 148 atoms): 2 to 4 s each on one shared H100.", "rev-vdW-DF2 relaxation of a slab in our DFT code, 34 runs (84 to 148 atoms): 71 to 727 s each on 16 vCPUs (AMD EPYC, Intel Xeon).", "rev-vdW-DF2 single point on a slab in our DFT code, with a search for lower electronic states, 10 runs (84 to 148 atoms): 73 to 1,593 s each on 16 vCPUs (AMD EPYC, Intel Xeon).", "r²SCAN+rVV10 single point on a slab in our DFT code, with a search for lower electronic states, 9 runs (84 to 148 atoms): 220 to 825 s each on 16 vCPUs (AMD EPYC, Intel Xeon).", "optB88-vdW single point on a slab in our DFT code, with a search for lower electronic states, 9 runs (84 to 148 atoms): 70 to 312 s each on 16 vCPUs (AMD EPYC, Intel Xeon).", "RPBE single point on a slab in our DFT code, with a search for lower electronic states, 9 runs (84 to 148 atoms): 65 to 271 s each on 16 vCPUs (AMD EPYC, Intel Xeon)."]}